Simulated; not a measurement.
{"formula": "Co5Ge", "space_group": "Cmmm", "property": "phonon spectrum", "method": {"name": "harmonic phonons by finite displacements in r²SCAN", "program": "The DFT code for the forces and phonopy 4.13 for the interpolation, with our own scripts for the force constants and sums", "known_error": "In our tests on crystals that r²SCAN makes magnetic metals, the highest optical frequency at Γ, without any longitudinal shift, was typically 4% from the measured one and at worst 19% (12 crystals), but it gave a stable ferromagnet (hcp Co) a large imaginary mode in two programs."}, "notes": ["The force constants are from frozen waves at 21 distinct wavevectors, on a superlattice that is at least 14 Å across.", "The electrons are smeared by 0.15 eV, which weakens any anomaly that comes from the Fermi surface.", "The sums over the modes are given whether or not the crystal survives to each temperature, and leave out anharmonicity, thermal expansion, the electrons' part and the spins' part.", "The k-points can move a metal's low modes far: in our tests a denser mesh raised one by half in one metal, and made a large imaginary one real in another.", "An instability that the Fermi surface causes between the calculated wavevectors could be missed, as could a weak one to a uniform strain.", "The Debye temperature is that of a Debye spectrum with the same mean frequency, and can lie far from the usual one, which rests on the sound waves.", "The dispersion's lines are in the reciprocal axes of the conventional cell, and run from Γ up to the wave that doubles the primitive cell. A point with * is interpolated, which is least sure for the lowest branches, and can make a real mode imaginary.", "Wavevectors q are in the reciprocal axes of the conventional cell. After ≡ comes the shortest equivalent one.", "The remaining notes are on the crystal's structure and ground state.", "r²SCAN puts the magnetic metals Cr, Fe and Co too low in energy beside many of their compounds, so one that has been made can seem unstable, most of all where that element is among its competing phases.", "r²SCAN can give a metal moments that are too large, or that the real one lacks, and can choose the wrong order."], "values": {"has_imaginary_modes": false, "highest_frequency_cm-1": 297, "optical_frequencies_at_gamma_cm-1": [154, 157, 178, 187, 207, 208, 209, 209, 210, 216, 225, 238, 247, 261, 266], "frequencies_at_zone_boundary_cm-1": {"q = (1, 0, 1/2) ≡ (0, 1, 1/2)": [94, 120, 127, 127, 161, 177, 178, 186, 200, 212, 228, 236, 241, 246, 248, 251, 252, 253], "q = (1/2, 1/2, 1/2)": [97, 101, 124, 131, 155, 160, 161, 166, 166, 176, 178, 187, 258, 264, 277, 278, 293, 297], "q = (1, 0, 0) ≡ (0, 1, 0)": [105, 107, 111, 115, 137, 139, 176, 188, 205, 208, 208, 210, 212, 216, 248, 257, 264, 271], "q = (1/2, 1/2, 0)": [107, 132, 132, 143, 146, 154, 182, 191, 199, 199, 216, 228, 240, 246, 256, 257, 260, 266], "q = (0, 0, 1/2)": [134, 136, 139, 142, 149, 154, 167, 167, 205, 208, 211, 214, 238, 243, 257, 262, 264, 267]}, "dispersion_cm-1": {"(ζ, 0, 0)": {"ζ = 0": [0, 0, 0, 154, 157, 178, 187, 207, 208, 209, 209, 210, 216, 225, 238, 247, 261, 266], "ζ = 1/4*": [80, 86, 116, 155, 167, 168, 175, 180, 194, 197, 207, 211, 216, 248, 252, 257, 260, 267], "ζ = 1/2": [99, 126, 140, 152, 153, 155, 168, 182, 205, 209, 209, 233, 240, 245, 251, 253, 263, 268], "ζ = 3/4*": [69, 84, 130, 135, 163, 167, 177, 183, 185, 194, 217, 226, 238, 246, 251, 253, 260, 263], "ζ = 1": [105, 107, 111, 115, 137, 139, 176, 188, 205, 208, 208, 210, 212, 216, 248, 257, 264, 271]}, "(0, ζ, 0)": {"ζ = 0": [0, 0, 0, 154, 157, 178, 187, 207, 208, 209, 209, 210, 216, 225, 238, 247, 261, 266], "ζ = 1/4*": [29, 30, 39, 151, 154, 175, 188, 199, 208, 208, 208, 210, 213, 224, 244, 248, 263, 266], "ζ = 1/2": [58, 59, 75, 142, 145, 169, 191, 191, 193, 207, 208, 208, 212, 234, 236, 257, 264, 267], "ζ = 3/4*": [84, 87, 109, 127, 131, 160, 179, 188, 200, 207, 208, 208, 212, 226, 243, 260, 262, 270], "ζ = 1": [105, 107, 111, 115, 137, 139, 176, 188, 205, 208, 208, 210, 212, 216, 248, 257, 264, 271]}, "(0, 0, ζ)": {"ζ = 0": [0, 0, 0, 154, 157, 178, 187, 207, 208, 209, 209, 210, 216, 225, 238, 247, 261, 266], "ζ = 1/8*": [41, 41, 61, 156, 160, 173, 184, 186, 196, 198, 211, 229, 232, 237, 241, 245, 259, 265], "ζ = 1/4": [80, 82, 117, 157, 162, 169, 169, 178, 178, 185, 218, 237, 243, 248, 249, 253, 255, 261], "ζ = 3/8*": [112, 119, 140, 151, 159, 166, 167, 170, 173, 191, 226, 229, 239, 249, 253, 260, 261, 264], "ζ = 1/2": [134, 136, 139, 142, 149, 154, 167, 167, 205, 208, 211, 214, 238, 243, 257, 262, 264, 267]}}, "density_of_states": {"bin_width_cm-1": 20, "percent_of_modes": [0, 0, 1, 2, 3, 6, 8, 11, 12, 12, 10, 8, 11, 12, 4]}, "mean_frequency_cm-1": 193, "mean_frequency_by_element_cm-1": {"Co": 197, "Ge": 172}, "debye_temperature_of_the_mean_frequency_K": 370, "widest_gap_cm-1": 0, "zero_point_energy_meV_per_atom": 35.9, "vibrational_free_energy_meV_per_atom": {"50 K": 36, "100 K": 33, "200 K": 19, "298 K": -7, "600 K": -127, "1000 K": -344}, "vibrational_entropy_J_per_K_mol_atoms": {"50 K": 1.6, "100 K": 7.8, "200 K": 20.2, "298 K": 29.0, "600 K": 45.8, "1000 K": 58.4}, "isochoric_heat_capacity_J_per_K_mol_atoms": {"50 K": 4.5, "100 K": 13.8, "200 K": 21.1, "298 K": 23.1, "600 K": 24.5, "1000 K": 24.8}, "isochoric_specific_heat_at_298_K_J_per_g_K": 0.377, "mean_on_site_force_constant_N_per_m": {"Co": 146, "Ge": 139}, "rms_displacement_along_one_axis_at_298_K_Å": {"Co": 0.072, "Ge": 0.072}, "rms_displacement_along_one_axis_at_0_K_Å": {"Co": 0.041, "Ge": 0.039}, "rms_displacement_by_axis_at_298_K_Å": {"Co": {"a": 0.071, "b": 0.074, "c": 0.071}, "Ge": {"a": 0.071, "b": 0.075, "c": 0.07}}}, "structure": {"cell": {"a": 3.592, "b": 10.497, "c": 3.604}, "sites": [["Co", "2a", 0, 0, 0], ["Co", "4i", 0, 0.3288, 0], ["Co", "4j", 0, 0.1718, 0.5], ["Ge", "2c", 0.5, 0, 0.5]], "relaxed_in": "r²SCAN", "starting_structure": "a calculated one from the Alexandria database"}, "ground_state": {"method": "r²SCAN", "program": "dft", "energy_above_hull_meV_per_atom": 69, "magnetic_order": "ferromagnetic"}, "notes_on_the_results": {"notes": ["The zone's boundary is listed only where a wave doubles the cell. The softest mode there has 100% of its kinetic energy on Co. Co moves furthest.", "The spectrum has no gap wider than 6 cm⁻¹.", "The forces are those of its calculated ferromagnetic order at 0 K."]}, "run_times": {"this_property": ["r²SCAN single point, 106 runs (spin-polarised): from 21 s (6 atoms, 1,536 k-points) to 18 min (24 atoms, 384 k-points) on 16 vCPUs, summing to 13 h.", "phonopy, phonon spectrum and thermal properties from given force constants (6 atoms): 2 s on 4 vCPUs (AMD EPYC).", "phonopy, phonon density of states from given force constants (6 atoms): 2 s on 4 vCPUs (AMD EPYC).", "phonopy, phonon dispersion from given force constants (6 atoms): 1 s on 4 vCPUs (AMD EPYC).", "Together these used 209 vCPU-hours."]}}